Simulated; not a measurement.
{"formula": "BaSr2PbBr8", "space_group": "Pmmm", "property": "refractive index and optical absorption", "method": {"name": "r²SCAN+rVV10 by independent particles, moved to HSE06's gap, without excitons, local fields, phonons or spin–orbit coupling", "program": "dft", "known_error": "In our tests on 54 crystals with direct gaps over 1.2 eV, it missed the refractive index measured below the gap by 3% on average, while Abbe numbers were about a quarter too high, and absorption near the edge was often only half the measured."}, "notes": ["If p, d or f levels of Pb form a band edge, spin–orbit coupling mixes them, which can shrink the spread between polarisations.", "The onsets share the error of HSE06's gap. In our tests on ten halides of Tl or Pb, HSE06 without spin–orbit coupling missed the measured gap by 0.3 eV on average, either way.", "In our tests on five halides of Tl or Pb, HSE06's gap with the coupling was 0.4 to 1.0 eV narrower than the measured one.", "Coordinates of k are in the reciprocal axes of the conventional cell.", "The remaining notes are on the crystal's structure and ground state.", "Without spin–orbit coupling, the gap in r²SCAN+rVV10 of a halide of Tl or Pb is typically about 10% too narrow.", "With spin–orbit coupling a gap in r²SCAN+rVV10 is usually too narrow, so it needn't be nearer the real one than the gap without."], "caution": "Some of these results are doubtful; see the notes after them.", "structure": {"cell": {"a": 5.266, "b": 7.43, "c": 10.443}, "sites": [["Ba", "1a", 0, 0, 0], ["Sr", "2t", 0.5, 0.5, 0.2551], ["Pb", "1c", 0, 0, 0.5], ["Br", "2o", 0.5, 0.2605, 0], ["Br", "2p", 0.5, 0.2461, 0.5], ["Br", "4u", 0, 0.2549, 0.258]], "relaxed_in": "r²SCAN+rVV10", "starting_structure": "a calculated one from the Alexandria database"}, "values": {"refractive_index_at_long_wavelengths": 1.93, "electronic_permittivity": 3.71, "refractive_index_at_589_nm": 1.98, "refractive_index_at_589_nm_by_polarisation": {"along a": 1.98, "along b": 1.99, "along c": 1.98}, "birefringence_at_long_wavelengths": 0.008, "birefringence_at_589_nm": 0.01, "abbe_number": 23, "onset_of_direct_absorption_at_1_per_μm_eV": 4.68, "onset_above_band_gap_eV": 0.11, "onset_of_direct_absorption_at_10_per_μm_eV": 4.91, "direct_absorption_at_589_nm_per_μm": 0, "efficiency_of_an_ideal_solar_cell_0.5_μm_thick_by_direct_absorption_percent": 0.0}, "ground_state": {"method": "r²SCAN+rVV10", "program": "dft", "energy_above_hull_meV_per_atom": 33, "magnetic_order": "none"}, "notes_on_the_results": {"notes": ["Every transition is moved up by 0.53 eV, which makes the least direct gap 4.66 eV, as in HSE06. The band gap in HSE06 is 4.57 eV, and without phonons nothing is absorbed between the two.", "The transition across r²SCAN+rVV10's least direct gap, at the zone-boundary point k = (0, 0.5, 0.5), is allowed: its Kane energy 2|p|²/m is 1.18 eV, as a mean over polarisations (0.00 along a, 3.5 along b and 0.00 along c).", "Some polarisation reaches 1 per μm at 4.66 eV, and at 4.87 eV all of them do, a spread of 0.21 eV. By axis, it is first reached at 4.83 eV along a, 4.66 eV along b and 4.87 eV along c.", "Up to 12 eV, the mean ε₂, smoothed by 0.1 eV, has peaks of 6.0 at 5.4 eV, 4.0 at 6.8 eV and 5.3 at 7.7 eV.", "Spin–orbit coupling, which is left out, narrows the least direct gap by 0.81 eV, and may move the onsets by as much.", "The remaining notes are on the crystal's structure and ground state.", "The crystal's relaxation began in space group P2/m with 12 atoms in the primitive cell, and ended within 0.03 Å of the higher symmetry of space group Pmmm."]}, "run_times": {"this_property": ["HSE06 single point with band energies (12 atoms, 12 k-points, bands at 5 k-points): 13 s on 16 vCPUs (Intel Xeon).", "r²SCAN+rVV10 single point with independent-particle optics (12 atoms, 54 k-points, 136 bands, k·p interpolation between the k-points): 2.0 min on 4 vCPUs (Intel Xeon).", "r²SCAN+rVV10 single point with independent-particle optics (12 atoms, 54 k-points, 1 k-point for the optics, 49 empty bands): 56 s on 4 vCPUs (Intel Xeon).", "Together these used 15 vCPU-minutes."]}}